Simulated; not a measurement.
{"material": "Fm-3m PrH₂(110) on Fm-3m DyH₂(111)", "family": "joints between two conductors", "design": {"substrate": "DyH2", "film": "PrH2", "fit": 1}, "method": "One abrupt interface between two stoichiometric slabs in vacuum, at 0 K, with the film strained to the substrate. Indices are on the axes of each space group's standard setting. Each crystal was relaxed beforehand in r²SCAN+rVV10 in VASP. The learned potential PET-MAD ranked its faces and endings, and with D3 chose the arrangement, and but for magnetic metals and some other magnets set the film's thinning and inner displacements and each slab's far face, which DFT holds as they are. r²SCAN+rVV10 in our DFT code (PAW, 480 eV, dipole correction) relaxed up to 6 Å on each side of the interface, and the same atoms of each slab alone, for up to three pairs of endings. The values are those of the pair with the highest work of separation less the cost of its two cuts, which is the potential's less what the bare slabs gain in DFT.", "check_against_measurements": {"summary": "The works were compared with published values for 30 pairs. The 6 pairs of solid elements, whose values rest on estimated surface energies, were 0.27 J/m² off (root mean square), but the 24 of a metal on a carbide, nitride or boride, mostly measured as liquid drops and then raised by 28% (the median by which the solid metals' calculated surface energies exceed their liquids' measured surface tensions), were 1.3 J/m² too high on average, and their differences hardly beat predicting none (1.15 against 1.26 J/m²). The work functions of 41 faces, nearly all of elements, were 0.31 eV off, and 0.11 eV too low on average. Works between other compounds, and the distance, are unchecked. About a fifth of the library was added after this comparison: most of its magnets, ordered alloys and semimetals, every crystal of over 24 atoms, and those with Pr, Nd or a noble gas.", "properties": {"work of separation": {"bar": "missed, with an error in a change of 1.18 J/m², against a bar of 0.45 and 1.44 for predicting no change", "least_change_taken_as_resolved": "1.45 J/m²"}, "contact potential": {"bar": "missed, with an error in a change of 0.41 eV, against a bar of 0.30 and 0.82 for predicting no change", "least_change_taken_as_resolved": "0.45 eV"}}}, "known_limit": "Where our DFT code holds a lanthanide's 4f shell in the core, it uses pslibrary's PAW files with an added f projector. That projector was set by agreement with VASP, so a repeat in VASP isn't wholly independent.", "warnings": ["The 4f electrons of Pr and Dy are held in the core, as for a trivalent atom, by pslibrary's PAW files with an added f projector that was set by agreement with VASP.", "Nothing tests how far the two crystals would react in time, or whether this interface could be grown. Other faces, endings or oxygen contents can give very different values."], "substrate": {"formula": "DyH2", "space_group": "Fm-3m", "lattice_lengths_A": [5.168, 5.168, 5.168], "face": "(111)", "cells_in_the_ending": 1, "outer_planes_before_relaxing": "H, Dy at 0.7 Å, H at 1.5 Å, H at 3.0 Å", "on_the_relaxed_bare_face": "each element's outermost atom lies at a depth of 0.0 Å for H and 0.9 Å for Dy", "bare_work_function_eV": 2.97}, "film": {"formula": "PrH2", "space_group": "Fm-3m", "lattice_lengths_A": [5.542, 5.542, 5.542], "face": "(110)", "cells_in_the_ending": 1, "outer_planes_before_relaxing": "PrH₂, PrH₂ at 2.0 Å", "on_the_relaxed_bare_face": "each element's outermost atom lies at a depth of 0.0 Å for H and 0.2 Å for Pr", "note": "The lattice lengths are the unstrained crystal's, and the bare levels the strained film's.", "bare_work_function_eV": 1.85}, "fit": "6 cells of PrH₂(110) on 11 of DyH₂(111), with [1-1-1] along [2-31], in 127.2 Å² and 240 atoms; the film is strained by +2.0% and −4.3% in the plane and +0.1% along its normal", "values": {"work_of_separation_J_per_m2": 0.84, "shortest_distance_across_A": 2.39, "contact_potential_eV": -1.12}, "standard_errors": {}, "definitions": {"work_of_separation_J_per_m2": "The energy to part the interface into two relaxed slabs, with the film still strained.", "shortest_distance_across_A": "The shortest distance between an atom of the substrate and one of the film.", "contact_potential_eV": "The film's work function less the substrate's, on the bare faces that join."}, "search": ["the learned potential PET-MAD, with D3's dispersion, relaxed 32 placings, and has a work of separation of 0.99 J/m² for this one", "DyH₂ ends, before relaxing and in one cell of its face, in H, Dy at 0.7 Å, H at 1.5 Å, H at 3.0 Å", "PrH₂ ends, before relaxing and in one cell of its face, in PrH₂, PrH₂ at 2.0 Å", "the potential has no spin, and was given Y in place of Dy and La in place of Pr"], "other_endings": [], "bonding": "shortest distance across 2.39 Å (Pr–H, the film's atom first); contacts within 1.17 times their covalent radii and 0.7 Å of both atoms' shortest: Pr–H 6.3 per nm² at 2.39–2.73 Å, H–Dy 3.1 per nm² at 2.51–2.58 Å", "structure": {"cell_A": [[-1.827, 9.495, 0.0], [-12.791, -3.165, 0.0], [0.0, 0.0, 38.4]], "symbols": "H Dy H H Dy H H Dy H H Dy H H Dy H H Dy H H Dy H H Dy H H Dy H H Dy H H Dy H H Dy H H Dy H H Dy H H Dy H H Dy H H Dy H H Dy H H Dy H H Dy H H Dy H H Dy H H Dy H H Dy H H Dy H H Dy H H Dy H H Dy H H Dy H H Dy H H Dy H H Dy H H Dy H H Dy H H Dy H H Dy H H Dy H H Dy H H Dy H H Dy H H Dy H H Dy H H Dy H H Dy H Pr H H Pr H H Pr H H Pr H H Pr H H Pr H H Pr H H Pr H H Pr H H Pr H H Pr H H Pr H H Pr H H Pr H H Pr H H Pr H H Pr H H Pr H H Pr H H Pr H H Pr H H Pr H H Pr H H Pr H H Pr H H Pr H H Pr H H Pr H H Pr H H Pr H H Pr H H Pr H H Pr H H Pr H H Pr H H Pr H H", "substrate_atoms": 132, "positions_from_the_learned_potential_A": [[-10.97, 2.11, 7.68], [-10.97, -0.0, 8.61], [-9.15, 1.05, 9.29], [-10.97, -0.0, 10.8], [-9.14, 1.05, 11.58], [-10.97, 2.11, 12.33], [-9.11, 1.07, 13.81], [-10.95, 2.11, 14.52], [-10.96, -0.0, 15.26], [-10.92, 2.12, 16.74], [-10.97, -0.02, 17.42], [-9.26, 1.16, 18.34], [-12.8, 5.28, 7.68], [-12.8, 3.16, 8.61], [-10.98, 4.22, 9.29], [-12.8, 3.16, 10.8], [-10.97, 4.22, 11.58], [-12.8, 5.27, 12.33], [-10.95, 4.23, 13.8], [-12.78, 5.27, 14.52], [-12.8, 3.15, 15.22], [-12.73, 5.24, 16.72], [-12.77, 3.09, 17.35], [-11.17, 4.28, 18.39], [-7.32, 2.11, 7.68], [-7.32, -0.0, 8.61], [-5.49, 1.05, 9.29], [-7.32, -0.0, 10.8], [-5.49, 1.05, 11.58], [-7.32, 2.11, 12.33], [-5.48, 1.07, 13.85], [-7.3, 2.14, 14.59], [-7.3, 0.04, 15.35], [-7.37, 2.22, 16.88], [-7.35, 0.11, 17.54], [-5.51, 1.07, 18.35], [-9.14, 5.28, 7.68], [-9.14, 3.16, 8.61], [-7.32, 4.22, 9.29], [-9.14, 3.16, 10.8], [-7.32, 4.22, 11.58], [-9.14, 5.27, 12.33], [-7.3, 4.24, 13.83], [-9.14, 5.29, 14.56], [-9.14, 3.19, 15.34], [-9.18, 5.34, 16.83], [-9.2, 3.26, 17.53], [-7.35, 4.4, 18.46], [-9.14, -1.05, 7.68], [-10.97, 6.33, 8.61], [-9.15, 7.38, 9.29], [-10.97, 6.33, 10.8], [-9.14, 7.38, 11.58], [-9.14, -1.06, 12.33], [-9.12, 7.41, 13.82], [-9.12, -1.05, 14.54], [-10.97, 6.35, 15.31], [-9.12, -1.02, 16.78], [-11.0, 6.38, 17.51], [-9.21, 7.51, 18.36], [-3.66, 2.11, 7.68], [-3.66, -0.0, 8.61], [-1.84, 1.05, 9.29], [-3.66, -0.0, 10.8], [-1.83, 1.05, 11.58], [-3.66, 2.11, 12.33], [-1.85, 1.02, 13.85], [-3.66, 2.08, 14.63], [-3.65, -0.01, 15.49], [-3.65, 2.06, 16.93], [-3.65, 0.0, 17.86], [-1.64, 0.93, 18.38], [-5.49, 5.28, 7.68], [-5.49, 3.16, 8.61], [-3.67, 4.22, 9.29], [-5.49, 3.16, 10.8], [-3.66, 4.22, 11.58], [-5.49, 5.27, 12.33], [-3.67, 4.2, 13.85], [-5.48, 5.27, 14.61], [-5.48, 3.17, 15.42], [-5.46, 5.3, 16.88], [-5.54, 3.2, 17.67], [-3.58, 4.06, 18.41], [-5.49, -1.05, 7.68], [-7.32, 6.33, 8.61], [-5.49, 7.38, 9.29], [-7.32, 6.33, 10.8], [-5.49, 7.38, 11.58], [-5.49, -1.06, 12.33], [-5.49, 7.38, 13.85], [-5.47, -1.03, 14.6], [-7.31, 6.36, 15.32], [-5.46, -0.96, 16.9], [-7.36, 6.4, 17.48], [-5.53, 7.21, 18.54], [-12.8, -1.05, 7.68], [-1.83, 9.49, 8.61], [-10.98, -2.11, 9.29], [-0.01, -0.0, 10.8], [-10.97, -2.11, 11.58], [-12.8, -1.06, 12.33], [-10.96, -2.1, 13.8], [-12.8, -1.07, 14.54], [-1.84, 9.47, 15.28], [-12.77, -1.12, 16.77], [-14.54, 6.24, 17.43], [-10.99, -2.1, 18.16], [-1.83, 5.28, 7.68], [-1.83, 3.16, 8.61], [-12.8, 1.05, 9.29], [-1.84, 3.16, 10.8], [-12.8, 1.05, 11.58], [-1.84, 5.27, 12.33], [-12.81, 1.05, 13.81], [-1.86, 5.25, 14.59], [-1.83, 3.14, 15.38], [-1.87, 5.21, 16.88], [-1.73, 3.09, 17.62], [-12.72, 1.03, 18.12], [-3.66, 8.44, 7.68], [-3.66, 6.33, 8.61], [-1.84, 7.38, 9.29], [-3.66, 6.33, 10.8], [-1.83, 7.38, 11.58], [-3.66, 8.44, 12.33], [-1.86, 7.37, 13.82], [-3.68, 8.4, 14.64], [-3.66, 6.29, 15.47], [-3.68, 8.35, 16.97], [-3.62, 6.25, 17.82], [-1.58, 7.32, 18.44], [-3.1, 6.5, 30.46], [-3.53, 8.81, 30.7], [-2.68, 4.18, 30.72], [-3.56, 3.07, 28.66], [-3.96, 5.44, 28.63], [-2.25, 7.55, 28.63], [-3.1, 6.49, 26.61], [-13.53, 3.08, 26.62], [-5.46, 6.74, 26.62], [-3.56, 3.08, 24.6], [-3.94, 5.47, 24.59], [-2.26, 7.57, 24.6], [-3.1, 6.56, 22.56], [-13.54, 3.16, 22.53], [-2.7, 4.21, 22.61], [-3.57, 3.21, 20.68], [-3.85, 5.66, 20.33], [-2.16, 7.8, 20.86], [-9.49, 4.91, 30.46], [-9.92, 7.22, 30.7], [-9.07, 2.6, 30.72], [-9.95, 1.48, 28.66], [-10.35, 3.86, 28.63], [-8.65, 5.97, 28.63], [-9.5, 4.91, 26.61], [-7.14, 4.66, 26.62], [-11.86, 5.16, 26.62], [-9.95, 1.47, 24.63], [-10.35, 3.84, 24.62], [-8.64, 5.95, 24.61], [-9.48, 4.85, 22.59], [-7.13, 4.6, 22.57], [-9.08, 2.48, 22.61], [-9.88, 1.4, 20.69], [-10.35, 3.73, 20.73], [-8.56, 5.89, 20.67], [-4.01, -0.36, 30.46], [-4.44, 1.95, 30.7], [-5.42, 6.82, 30.72], [-6.3, 5.7, 28.66], [-6.7, 8.08, 28.63], [-3.16, 0.7, 28.63], [-4.01, -0.36, 26.61], [-3.48, 8.88, 26.62], [-6.38, -0.12, 26.62], [-6.29, 5.69, 24.59], [-6.68, 8.09, 24.58], [-3.19, 0.7, 24.6], [-4.03, -0.34, 22.55], [-3.53, 8.94, 22.6], [-5.44, 6.78, 22.58], [-6.25, 5.68, 20.63], [-6.75, 7.97, 20.74], [-3.32, 0.68, 20.3], [-10.41, -1.94, 30.46], [-10.83, 0.37, 30.7], [-11.82, 5.24, 30.72], [-12.7, 4.12, 28.66], [-13.09, 6.5, 28.63], [-9.56, -0.89, 28.63], [-10.41, -1.95, 26.61], [-9.88, 7.3, 26.62], [-12.77, -1.7, 26.62], [-12.7, 4.12, 24.62], [-13.11, 6.49, 24.63], [-9.56, -0.9, 24.62], [-10.44, -1.95, 22.61], [-9.92, 7.21, 22.67], [-11.84, 5.16, 22.58], [-12.67, 4.24, 20.57], [-13.24, 6.49, 20.75], [-9.55, -0.91, 20.71], [-6.75, 2.28, 30.46], [-7.18, 4.59, 30.7], [-6.33, -0.04, 30.72], [-7.21, -1.15, 28.66], [-7.61, 1.22, 28.63], [-5.9, 3.33, 28.63], [-6.75, 2.27, 26.61], [-4.4, 2.03, 26.62], [-9.12, 2.52, 26.62], [-7.21, -1.16, 24.63], [-7.58, 1.23, 24.56], [-5.93, 3.3, 24.57], [-6.74, 2.23, 22.51], [-4.4, 2.03, 22.57], [-6.38, -0.15, 22.6], [-7.23, -1.35, 20.72], [-7.56, 1.0, 20.53], [-5.83, 3.31, 20.13], [-13.15, 0.69, 30.46], [-13.58, 3.0, 30.7], [-12.73, -1.62, 30.72], [-0.82, 0.43, 28.66], [-1.22, 2.8, 28.63], [-12.3, 1.75, 28.63], [-13.15, 0.69, 26.61], [-10.79, 0.44, 26.62], [-2.72, 4.1, 26.62], [-0.83, 0.46, 24.62], [-1.21, 2.85, 24.59], [-12.31, 1.74, 24.57], [-13.16, 0.76, 22.54], [-10.82, 0.43, 22.62], [-12.77, -1.6, 22.62], [-0.92, 0.58, 20.68], [-1.29, 2.94, 20.16], [-12.19, 1.92, 20.73]], "relaxed_positions_A": [[-10.97, 2.11, 7.68], [-10.97, -0.0, 8.61], [-9.15, 1.05, 9.29], [-10.97, -0.0, 10.8], [-9.14, 1.05, 11.58], [-10.97, 2.11, 12.33], [-9.11, 1.06, 13.79], [-10.94, 2.11, 14.52], [-10.97, -0.0, 15.27], [-10.91, 2.1, 16.74], [-10.97, -0.02, 17.42], [-9.27, 1.16, 18.35], [-12.8, 5.28, 7.68], [-12.8, 3.16, 8.61], [-10.98, 4.22, 9.29], [-12.8, 3.16, 10.8], [-10.97, 4.22, 11.58], [-12.8, 5.27, 12.33], [-10.95, 4.22, 13.78], [-12.77, 5.27, 14.51], [-12.79, 3.14, 15.2], [-12.73, 5.24, 16.71], [-12.76, 3.08, 17.32], [-11.22, 4.31, 18.37], [-7.32, 2.11, 7.68], [-7.32, -0.0, 8.61], [-5.49, 1.05, 9.29], [-7.32, -0.0, 10.8], [-5.49, 1.05, 11.58], [-7.32, 2.11, 12.33], [-5.48, 1.07, 13.83], [-7.32, 2.15, 14.58], [-7.3, 0.04, 15.32], [-7.38, 2.23, 16.89], [-7.34, 0.11, 17.47], [-5.53, 1.07, 18.35], [-9.14, 5.28, 7.68], [-9.14, 3.16, 8.61], [-7.32, 4.22, 9.29], [-9.14, 3.16, 10.8], [-7.32, 4.22, 11.58], [-9.14, 5.27, 12.33], [-7.3, 4.24, 13.81], [-9.15, 5.28, 14.56], [-9.14, 3.19, 15.35], [-9.18, 5.35, 16.84], [-9.23, 3.28, 17.53], [-7.33, 4.43, 18.43], [-9.14, -1.05, 7.68], [-10.97, 6.33, 8.61], [-9.15, 7.38, 9.29], [-10.97, 6.33, 10.8], [-9.14, 7.38, 11.58], [-9.14, -1.06, 12.33], [-9.12, 7.4, 13.79], [-9.12, -1.06, 14.54], [-10.97, 6.34, 15.3], [-9.11, -1.01, 16.78], [-11.02, 6.4, 17.47], [-9.17, 7.53, 18.36], [-3.66, 2.11, 7.68], [-3.66, -0.0, 8.61], [-1.84, 1.05, 9.29], [-3.66, -0.0, 10.8], [-1.83, 1.05, 11.58], [-3.66, 2.11, 12.33], [-1.84, 1.02, 13.82], [-3.65, 2.07, 14.63], [-3.65, -0.02, 15.46], [-3.66, 2.06, 16.93], [-3.65, 0.0, 17.82], [-1.6, 0.92, 18.37], [-5.49, 5.28, 7.68], [-5.49, 3.16, 8.61], [-3.67, 4.22, 9.29], [-5.49, 3.16, 10.8], [-3.66, 4.22, 11.58], [-5.49, 5.27, 12.33], [-3.66, 4.18, 13.83], [-5.46, 5.26, 14.59], [-5.47, 3.16, 15.39], [-5.45, 5.3, 16.85], [-5.54, 3.21, 17.64], [-3.58, 4.05, 18.41], [-5.49, -1.05, 7.68], [-7.32, 6.33, 8.61], [-5.49, 7.38, 9.29], [-7.32, 6.33, 10.8], [-5.49, 7.38, 11.58], [-5.49, -1.06, 12.33], [-5.49, 7.37, 13.82], [-5.47, -1.03, 14.57], [-7.29, 6.35, 15.26], [-5.47, -0.96, 16.87], [-7.32, 6.38, 17.38], [-5.58, 7.19, 18.52], [-12.8, -1.05, 7.68], [-1.83, 9.49, 8.61], [-10.98, -2.11, 9.29], [-0.01, -0.0, 10.8], [-10.97, -2.11, 11.58], [-12.8, -1.06, 12.33], [-10.96, -2.11, 13.78], [-12.8, -1.06, 14.53], [-1.83, 9.47, 15.23], [-12.76, -1.12, 16.77], [-14.54, 6.24, 17.34], [-11.02, -2.11, 18.15], [-1.83, 5.28, 7.68], [-1.83, 3.16, 8.61], [-12.8, 1.05, 9.29], [-1.84, 3.16, 10.8], [-12.8, 1.05, 11.58], [-1.84, 5.27, 12.33], [-12.8, 1.05, 13.8], [-1.86, 5.25, 14.58], [-1.83, 3.14, 15.36], [-1.87, 5.21, 16.87], [-1.73, 3.1, 17.58], [-12.72, 1.04, 18.11], [-3.66, 8.44, 7.68], [-3.66, 6.33, 8.61], [-1.84, 7.38, 9.29], [-3.66, 6.33, 10.8], [-1.83, 7.38, 11.58], [-3.66, 8.44, 12.33], [-1.85, 7.36, 13.81], [-3.68, 8.39, 14.63], [-3.66, 6.29, 15.45], [-3.68, 8.35, 16.96], [-3.63, 6.28, 17.81], [-1.55, 7.35, 18.41], [-3.1, 6.5, 30.24], [-3.53, 8.81, 30.47], [-2.69, 4.18, 30.49], [-3.56, 3.07, 28.44], [-3.96, 5.44, 28.4], [-2.26, 7.56, 28.4], [-3.11, 6.49, 26.38], [-13.54, 3.08, 26.4], [-5.47, 6.74, 26.4], [-3.56, 3.07, 24.42], [-3.95, 5.44, 24.45], [-2.25, 7.58, 24.45], [-3.1, 6.56, 22.45], [-13.56, 3.1, 22.44], [-2.68, 4.22, 22.47], [-3.58, 3.2, 20.64], [-3.88, 5.61, 20.29], [-2.13, 7.78, 20.79], [-9.5, 4.92, 30.24], [-9.93, 7.22, 30.47], [-9.08, 2.6, 30.49], [-9.96, 1.48, 28.44], [-10.36, 3.86, 28.4], [-8.65, 5.97, 28.4], [-9.5, 4.91, 26.38], [-7.14, 4.66, 26.4], [-11.86, 5.16, 26.4], [-9.95, 1.46, 24.47], [-10.36, 3.83, 24.46], [-8.63, 5.97, 24.46], [-9.49, 4.86, 22.46], [-7.15, 4.58, 22.42], [-9.08, 2.51, 22.48], [-9.91, 1.4, 20.67], [-10.28, 3.71, 20.57], [-8.55, 5.94, 20.6], [-4.02, -0.36, 30.24], [-4.45, 1.95, 30.47], [-5.43, 6.82, 30.49], [-6.31, 5.7, 28.44], [-6.7, 8.08, 28.4], [-3.17, 0.7, 28.4], [-4.02, -0.36, 26.38], [-3.49, 8.88, 26.4], [-6.38, -0.12, 26.4], [-6.29, 5.69, 24.41], [-6.7, 8.07, 24.44], [-3.18, 0.71, 24.46], [-4.03, -0.35, 22.46], [-3.54, 8.9, 22.48], [-5.42, 6.8, 22.46], [-6.26, 5.73, 20.56], [-6.8, 7.99, 20.69], [-3.33, 0.7, 20.25], [-10.41, -1.94, 30.24], [-10.84, 0.37, 30.47], [-11.82, 5.24, 30.49], [-12.7, 4.12, 28.44], [-13.1, 6.5, 28.4], [-9.57, -0.88, 28.4], [-10.42, -1.95, 26.38], [-9.88, 7.3, 26.4], [-12.78, -1.7, 26.4], [-12.7, 4.11, 24.46], [-13.12, 6.47, 24.46], [-9.56, -0.89, 24.46], [-10.44, -1.98, 22.47], [-9.94, 7.19, 22.54], [-11.82, 5.16, 22.47], [-12.65, 4.2, 20.55], [-13.26, 6.45, 20.65], [-9.57, -0.91, 20.56], [-6.76, 2.28, 30.24], [-7.19, 4.59, 30.47], [-6.34, -0.04, 30.49], [-7.22, -1.15, 28.44], [-7.62, 1.22, 28.4], [-5.91, 3.34, 28.4], [-6.76, 2.27, 26.38], [-4.4, 2.03, 26.4], [-9.12, 2.52, 26.4], [-7.22, -1.16, 24.46], [-7.6, 1.23, 24.42], [-5.92, 3.31, 24.42], [-6.76, 2.24, 22.42], [-4.45, 2.0, 22.44], [-6.36, -0.11, 22.47], [-7.26, -1.33, 20.68], [-7.58, 1.02, 20.44], [-5.84, 3.33, 20.13], [-13.15, 0.7, 30.24], [-13.58, 3.0, 30.47], [-12.74, -1.62, 30.49], [-0.82, 0.43, 28.44], [-1.22, 2.8, 28.4], [-12.31, 1.75, 28.4], [-13.16, 0.69, 26.38], [-10.8, 0.45, 26.4], [-2.73, 4.1, 26.4], [-0.85, 0.46, 24.45], [-1.22, 2.82, 24.44], [-12.31, 1.74, 24.42], [-13.16, 0.75, 22.42], [-10.86, 0.38, 22.51], [-12.75, -1.61, 22.47], [-0.93, 0.53, 20.63], [-1.32, 2.88, 20.12], [-12.17, 1.9, 20.69]], "largest_force_eV_per_A": 0.044}, "run_times": ["structure search with the learned potential PET-MAD and D3 (240 atoms): 292 s on 16 vCPUs (AMD EPYC).", "r²SCAN+rVV10 relaxation of a slab in our DFT code, 3 runs (108 to 240 atoms): 118 to 496 s each on 16 vCPUs (Intel Xeon).", "r²SCAN+rVV10 single point of a slab in our DFT code, 3 runs (108 to 240 atoms): 77 to 509 s each on 16 vCPUs (Intel Xeon)."]}